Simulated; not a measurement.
{"formula": "CsPb2F7", "space_group": "Cmmm", "property": "Bader charges", "method": {"name": "r²SCAN, with Bader's analysis of the density", "program": "our DFT code", "known_error": "In our tests on over 100 crystals, our DFT code's and VASP's mean charges of an element differed by 0.01 e in the median, and by about 0.3 e at most, in perchlorates, where our DFT code's match a calculation with all the electrons."}, "notes": ["A Bader charge is not an oxidation state: in a salt it's usually smaller, and in an alloy it also counts how the atoms share the space.", "Our own script averages the atoms' charges, and gives any maximum of the density on a bond between two like atoms of a non-metal or metalloid to those atoms.", "Electrons between the atoms, as in an electride, count as an atom's unless the density has a maximum there.", "The values leave out spin–orbit coupling."], "caution": "The crystal's structure or ground state is in some doubt; see the notes after the results.", "values": {"mean_charges_e": {"Cs": 0.94, "Pb": 2.04, "F": -0.72}, "mean_basin_volumes_Å3": {"Cs": 36.8, "Pb": 16.1, "F": 16.5}}, "structure": {"cell": {"a": 7.203, "b": 11.738, "c": 4.475}, "sites": [["Cs", "2a", 0, 0, 0], ["Pb", "4j", 0, 0.3082, 0.5], ["F", "2c", 0.5, 0, 0.5], ["F", "4i", 0, 0.2986, 0], ["F", "8q", 0.1874, 0.1482, 0.5]], "relaxed_in": "r²SCAN", "starting_structure": "a calculated one from the Alexandria database"}, "ground_state": {"method": "r²SCAN", "program": "our DFT code", "energy_above_hull_meV_per_atom": 85, "magnetic_order": "none"}, "notes_on_the_results": {"notes": ["The basins leave out 3% of the cell, where the density is under 0.001 electrons per bohr³.", "The remaining notes are on the crystal's structure and ground state.", "In our runs, under 1% of the halogen-rich crystals that began from a measured structure were metals without moments. So the real crystal may distort, split its valences or take moments, and have a gap, though HSE06 seldom opened one in such a metal's own structure."]}, "run_times": {"this_property": ["Our DFT code, r²SCAN single point with Bader charges (10 atoms, 539 k-points): 33 s on 4 vCPUs (Intel Xeon)."]}}